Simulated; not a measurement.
{"material": "amorphous SiO₂/largely crystalline HfO₂ with an oxide layer of In, at 10.9×10¹⁴ cations/cm²", "family": "thinner and thicker dipole layers between amorphous silica and largely crystalline hafnia", "design": {"dopant": "In", "codopant": null, "share": 50, "cations": 12}, "added_cations_1e14_per_cm2": {"In": 10.88}, "method": "Learned potentials made this structure. NEP89 quenched the two films, and PET-MAD relaxed them, and then, with every mass set to 25 u, melted the middle of the stack at 5000 K, held it at 3200 K for 4.5 ps, cooled it to 1400 K in 9 ps and then to 100 K, and relaxed it. r²SCAN at 500 eV (PAW, Γ point, dipole correction) then relaxed it for up to 12 steps, towards 0.12 eV/Å. Atoms tagged 0 stayed where the potentials put them, and those tagged 2 moved as one body. The undoped stacks' and crystalline oxides' values were calculated beforehand in the DFT code, with the same PAW files. A threshold shift is the vacuum step of a blank, which is the same stack with a layer of HfO₂, less this stack's. The blank's layer has as many cations as this one. What HSE06 adds to the blank is taken from a blank with eight. No cell was tested for whether bonds still join the silica to the hafnia.", "check_against_measurements": "At this dose the method failed its check. With La, Al and Y, mean shifts from the blank were 0.37 V off, where predicting no shift gives 0.29, though the three came out in the measured order. From the stack with no layer, which wasn't the check's zero, they were 0.20 V off. The measured values were interpolated or scaled from other doses, and the other elements and quantities are unchecked at this one. No measured shift was compared for In.", "limits": "There is no silicon channel, gate metal or fixed charge, and the layer was put at the interface by hand. The potentials have no explicit long-range electrostatics. PET-MAD's energies favour large dipoles more than r²SCAN's do, so it probably exaggerates differences between layers. The slab's free faces can set its gap. The melt's height is fixed by an assumed volume for each oxide, which the added thickness mostly repeats.", "note": "This is one small glass. Its step scatters from glass to glass by 0.6 to 1.2 V, depending on the layer, so only the mean of many is a prediction. A state's shares are as the DFT code divides it among the atoms, and another division would give other shares.", "zero_of_the_shifts": "The blank only adds HfO₂ to HfO₂, which should shift nothing, yet its vacuum step lies 0.41 ± 0.05 V from that of the stack with no layer, for an unknown cause. So the zero of these shifts is unsure by about that much, and those from the blank were mostly more negative than the measured ones. This layer's mean shift is negative from the blank and positive from the stack with no layer, so the calculation doesn't show which way it moves a threshold.", "threshold_shift_of_all_cells_V": {"mean": -0.212, "standard_error": 0.07, "cells": 126, "mean_from_the_stack_with_no_layer": 0.197}, "r2SCAN": {"vacuum_step_hafnia_less_silica_eV": -1.087, "slab_gap_eV": 2.754, "highest_filled_state_shares": {"O": 0.95, "Si": 0.01, "Hf": 0.02, "In": 0.02}, "lowest_empty_state_shares": {"O": 0.55, "Si": 0.04, "Hf": 0.01, "In": 0.39}, "threshold_shift_V": -0.769, "largest_force_left_eV_per_angstrom": 0.758, "dopants": {"In": {"effective_coordination_number": 5.18, "oxygen_bond_angstrom": 2.149, "share_of_its_oxygens_on_Si": 0.43, "share_of_its_oxygens_on_Hf": 0.67}}, "Si_O_Si_bridges": 39, "oxygens_on_one_Si": 18, "O_O_bonds": 0}, "structure_from_the_learned_potentials": {"cell_angstrom": [10.5, 10.5, 30.0], "elements": "O O Si O O Si O Si Si O O O Si O O O O O O O O O O Si O O O O O Si Si O Si Si O O O O Si O O O O Si Si O Si Si Si O O Si Si O Si O O O Si O O O Si O Si O O Si O O O Si O O Hf O O O Hf O Hf O O O O O O Hf O O Hf O O O O O Hf O Hf O Hf O Hf O Hf Hf O Hf Hf Hf O Hf O O Hf O O Hf O Hf O Hf O O O O O O O O Hf Hf O Hf O O O O Hf O Hf O O O In In O In O O O O In O In In In In In O In O In In O O O O O O O O O O", "tags": "101110010000011110111100011001100101111000100010100000101101001000011010121221211211122112111121122211222212222121212122112212211112111222211212111111111111111111111111111111", "positions_angstrom": [[6.862, 6.71, 11.095], [4.267, 9.809, 8.704], [3.041, 1.248, 11.684], [0.596, 4.176, 11.586], [6.494, 0.606, 13.919], [1.011, 0.326, 6.657], [6.202, 9.382, 6.784], [2.129, 2.297, 14.286], [4.406, 6.244, 7.126], [1.91, 1.123, 5.556], [3.037, 5.492, 7.516], [6.726, 3.792, 5.096], [10.164, 8.204, 6.544], [2.977, 4.997, 11.399], [1.924, 1.531, 12.838], [3.901, 10.387, 12.116], [8.632, 4.094, 10.96], [7.624, 4.59, 7.514], [2.553, 8.926, 10.376], [9.128, 3.642, 13.47], [4.033, 2.542, 11.712], [2.564, 0.975, 10.162], [8.337, 10.475, 7.774], [10.288, 6.881, 9.086], [7.386, 8.302, 8.823], [1.857, 3.93, 9.251], [7.614, 9.228, 11.269], [5.408, 3.419, 7.378], [9.9, 5.67, 8.08], [3.177, 8.76, 11.91], [9.358, 7.54, 16.226], [10.489, 1.35, 7.362], [3.357, 1.663, 6.082], [1.592, 4.888, 10.517], [8.288, 2.269, 6.443], [1.074, 6.329, 9.969], [3.666, 6.457, 15.355], [0.191, 7.564, 17.238], [7.712, 7.87, 10.378], [9.252, 4.658, 5.592], [2.946, 2.609, 7.363], [0.332, 9.541, 5.931], [4.51, 7.927, 12.102], [2.288, 4.052, 7.692], [7.985, 3.82, 6.124], [8.599, 2.178, 9.078], [7.782, 2.875, 10.333], [4.647, 9.438, 7.163], [2.759, 10.105, 9.264], [0.233, 6.815, 5.909], [1.908, 10.267, 7.881], [6.268, 4.406, 8.367], [8.918, 1.454, 7.681], [4.84, 5.424, 5.76], [3.761, 4.002, 12.4], [10.433, 8.205, 8.158], [1.955, 8.425, 12.881], [6.453, 3.638, 9.755], [7.622, 9.087, 7.438], [9.231, 7.286, 10.223], [4.16, 0.255, 6.31], [5.475, 5.844, 8.334], [9.607, 4.547, 12.169], [4.175, 7.852, 6.916], [10.364, 5.351, 6.548], [8.543, 8.26, 6.385], [1.026, 4.237, 6.69], [4.089, 7.934, 15.98], [8.782, 5.999, 15.997], [4.233, 2.712, 5.166], [7.298, 1.894, 11.56], [5.255, 3.833, 5.781], [8.018, 7.876, 20.549], [6.788, 0.78, 24.844], [6.961, 2.616, 20.724], [6.791, 4.28, 24.853], [1.537, 0.778, 24.844], [5.523, 9.515, 19.355], [2.832, 9.521, 24.475], [0.164, 9.419, 19.294], [6.909, 5.927, 20.728], [9.558, 2.528, 23.084], [0.069, 4.184, 17.337], [2.947, 4.317, 20.531], [8.225, 2.986, 15.849], [9.23, 7.78, 24.896], [6.836, 6.027, 22.892], [4.075, 4.356, 18.788], [5.772, 4.26, 21.318], [6.833, 9.53, 22.886], [1.709, 6.07, 20.747], [0.466, 0.776, 21.222], [2.985, 0.796, 20.886], [5.602, 7.727, 21.225], [6.837, 2.536, 22.89], [6.188, 6.039, 14.883], [9.635, 4.278, 19.456], [1.585, 6.024, 22.892], [2.835, 2.524, 24.478], [6.789, 7.781, 24.845], [6.889, 9.512, 20.823], [8.246, 4.256, 20.954], [8.084, 9.527, 24.47], [4.305, 9.523, 23.084], [0.171, 0.778, 23.37], [8.085, 2.526, 24.474], [5.649, 0.881, 21.167], [8.085, 6.027, 24.477], [2.834, 6.022, 24.479], [0.17, 7.777, 23.371], [3.978, 7.774, 24.902], [4.418, 0.814, 19.371], [3.983, 4.272, 24.904], [0.439, 2.654, 19.353], [5.419, 7.774, 23.374], [0.472, 7.783, 21.288], [4.307, 6.024, 23.091], [9.818, 4.281, 15.486], [1.537, 7.774, 24.847], [0.174, 4.277, 23.374], [8.228, 2.682, 18.875], [1.68, 9.526, 20.784], [9.229, 0.774, 24.895], [9.556, 9.528, 23.079], [2.885, 6.226, 18.74], [3.977, 0.769, 24.897], [1.587, 2.534, 22.891], [0.425, 0.817, 17.414], [0.458, 4.283, 21.257], [5.512, 2.752, 19.266], [4.358, 7.783, 19.417], [5.424, 4.276, 23.378], [0.258, 5.969, 19.378], [1.856, 2.53, 20.782], [3.085, 4.233, 16.893], [4.31, 2.527, 23.09], [1.583, 9.525, 22.888], [9.233, 4.275, 24.898], [5.419, 0.774, 23.372], [2.929, 7.791, 20.841], [4.703, 4.658, 15.273], [1.54, 4.277, 24.852], [8.072, 0.589, 20.421], [9.557, 6.027, 23.088], [1.344, 9.51, 17.481], [1.858, 6.12, 16.813], [2.938, 1.405, 15.365], [6.723, 2.662, 17.297], [5.592, 2.815, 15.087], [9.615, 6.06, 12.67], [5.065, 4.71, 13.008], [5.374, 1.023, 17.365], [6.855, 6.405, 17.118], [8.07, 5.756, 18.892], [0.478, 7.255, 13.624], [9.501, 7.617, 19.172], [4.916, 0.616, 15.379], [1.546, 2.584, 17.241], [7.374, 2.501, 13.937], [2.963, 9.624, 18.962], [6.311, 0.016, 11.997], [9.734, 8.32, 14.887], [9.76, 0.91, 19.283], [5.915, 6.659, 12.876], [2.564, 8.28, 16.468], [4.703, 9.069, 15.046], [3.018, 2.358, 18.813], [3.018, 3.671, 13.864], [5.373, 5.964, 19.379], [5.024, 7.626, 17.311], [0.826, 2.8, 15.083], [0.794, 5.714, 15.036], [8.22, 8.106, 17.28], [5.673, 4.589, 17.142]]}, "structure_after_r2SCAN": {"cell_angstrom": [10.5, 10.5, 30.0], "elements": "O O Si O O Si O Si Si O O O Si O O O O O O O O O O Si O O O O O Si Si O Si Si O O O O Si O O O O Si Si O Si Si Si O O Si Si O Si O O O Si O O O Si O Si O O Si O O O Si O O Hf O O O Hf O Hf O O O O O O Hf O O Hf O O O O O Hf O Hf O Hf O Hf O Hf Hf O Hf Hf Hf O Hf O O Hf O O Hf O Hf O Hf O O O O O O O O Hf Hf O Hf O O O O Hf O Hf O O O In In O In O O O O In O In In In In In O In O In In O O O O O O O O O O", "tags": "101110010000011110111100011001100101111000100010100000101101001000011010121221211211122112111121122211222212222121212122112212211112111222211212111111111111111111111111111111", "positions_angstrom": [[6.812, 6.752, 10.958], [4.267, 9.809, 8.704], [3.039, 1.496, 11.479], [0.708, 4.352, 11.501], [6.61, 0.607, 13.833], [1.011, 0.326, 6.657], [6.202, 9.382, 6.784], [2.129, 2.584, 13.982], [4.406, 6.244, 7.126], [1.91, 1.123, 5.556], [3.037, 5.492, 7.516], [6.726, 3.792, 5.096], [10.164, 8.204, 6.544], [3.101, 5.242, 11.193], [1.872, 1.822, 12.554], [3.85, 10.688, 12.066], [8.72, 4.187, 10.771], [7.624, 4.59, 7.514], [2.617, 9.053, 10.413], [9.262, 3.489, 13.182], [4.055, 2.757, 11.431], [2.579, 1.093, 9.993], [8.337, 10.475, 7.774], [10.288, 6.881, 9.086], [7.386, 8.302, 8.823], [1.867, 3.952, 9.239], [7.809, 9.216, 11.289], [5.408, 3.419, 7.378], [9.9, 5.67, 8.08], [3.322, 9.046, 11.909], [9.271, 7.934, 15.816], [10.489, 1.35, 7.362], [3.357, 1.663, 6.082], [1.688, 5.023, 10.419], [8.288, 2.269, 6.443], [1.15, 6.444, 9.874], [3.901, 6.717, 14.649], [0.078, 8.04, 16.843], [7.759, 7.888, 10.354], [9.252, 4.658, 5.592], [2.946, 2.609, 7.363], [0.332, 9.541, 5.931], [4.878, 8.513, 12.065], [2.288, 4.052, 7.692], [7.985, 3.82, 6.124], [8.599, 2.178, 9.078], [7.808, 2.917, 10.308], [4.647, 9.438, 7.163], [2.775, 10.162, 9.236], [0.233, 6.815, 5.909], [1.908, 10.267, 7.881], [6.268, 4.406, 8.367], [8.918, 1.454, 7.681], [4.84, 5.424, 5.76], [3.886, 4.205, 12.15], [10.433, 8.205, 8.158], [2.229, 8.467, 12.872], [6.46, 3.658, 9.754], [7.622, 9.087, 7.438], [9.258, 7.219, 10.263], [4.16, 0.255, 6.31], [5.475, 5.844, 8.334], [9.677, 4.541, 12.019], [4.175, 7.852, 6.916], [10.364, 5.351, 6.548], [8.543, 8.26, 6.385], [1.026, 4.237, 6.69], [4.034, 8.096, 15.526], [8.871, 6.33, 15.667], [4.233, 2.712, 5.166], [7.338, 1.949, 11.527], [5.255, 3.833, 5.781], [8.208, 8.212, 20.118], [6.96, 1.108, 24.348], [7.158, 2.934, 20.269], [6.963, 4.608, 24.358], [1.709, 1.106, 24.348], [5.699, 9.814, 18.869], [3.004, 9.849, 23.979], [0.38, 9.766, 18.847], [7.123, 6.26, 20.272], [9.73, 2.856, 22.588], [0.115, 4.5, 16.886], [3.144, 4.597, 20.168], [8.273, 3.282, 15.466], [9.401, 8.108, 24.4], [7.008, 6.355, 22.396], [4.28, 4.641, 18.415], [5.93, 4.607, 20.801], [7.005, 9.858, 22.39], [1.95, 6.378, 20.283], [0.621, 1.124, 20.732], [3.139, 1.086, 20.43], [5.775, 8.041, 20.738], [7.009, 2.865, 22.394], [6.415, 6.112, 14.663], [9.813, 4.608, 18.976], [1.757, 6.352, 22.396], [3.007, 2.852, 23.982], [6.961, 8.109, 24.349], [7.055, 9.834, 20.338], [8.421, 4.575, 20.498], [8.256, 9.855, 23.974], [4.477, 9.851, 22.588], [0.343, 1.106, 22.874], [8.257, 2.854, 23.978], [5.821, 1.175, 20.7], [8.257, 6.355, 23.981], [3.005, 6.35, 23.983], [0.342, 8.105, 22.875], [4.15, 8.102, 24.406], [4.596, 1.103, 18.916], [4.155, 4.601, 24.408], [0.635, 2.976, 18.863], [5.591, 8.103, 22.878], [0.608, 8.041, 20.747], [4.479, 6.353, 22.595], [9.816, 4.641, 14.977], [1.708, 8.102, 24.351], [0.346, 4.606, 22.878], [8.428, 3.013, 18.453], [1.879, 9.863, 20.29], [9.401, 1.103, 24.399], [9.728, 9.856, 22.583], [3.144, 6.484, 18.436], [4.149, 1.097, 24.401], [1.759, 2.862, 22.395], [0.554, 1.104, 16.928], [0.606, 4.664, 20.735], [5.708, 3.027, 18.846], [4.544, 8.097, 18.935], [5.596, 4.605, 22.882], [0.63, 6.263, 18.714], [2.038, 2.83, 20.312], [3.188, 4.588, 16.563], [4.481, 2.855, 22.595], [1.755, 9.853, 22.392], [9.404, 4.603, 24.402], [5.59, 1.103, 22.876], [3.101, 8.158, 20.377], [4.749, 4.876, 14.99], [1.712, 4.605, 24.356], [8.235, 0.902, 19.923], [9.729, 6.355, 22.592], [1.488, 9.805, 16.973], [1.629, 6.285, 16.803], [2.915, 1.683, 15.078], [6.869, 2.907, 16.908], [5.598, 2.978, 14.686], [9.658, 5.914, 12.904], [5.203, 4.871, 12.738], [5.49, 1.296, 17.002], [6.912, 6.679, 16.764], [8.369, 6.133, 18.487], [0.615, 7.404, 13.456], [9.743, 7.942, 18.818], [4.904, 0.897, 15.078], [1.653, 2.902, 16.827], [7.403, 2.547, 13.618], [3.137, 9.957, 18.439], [6.254, -0.271, 12.06], [9.725, 8.59, 14.419], [9.93, 1.224, 18.796], [6.008, 6.813, 12.781], [2.506, 8.238, 16.143], [4.474, 9.416, 14.717], [3.202, 2.682, 18.39], [3.088, 3.895, 13.573], [5.681, 6.328, 18.839], [5.016, 7.86, 16.837], [0.862, 3.143, 14.757], [0.98, 5.959, 14.853], [8.065, 8.485, 16.76], [5.776, 4.786, 16.8]]}, "run_times": ["melt and quench of 2 cells with the learned potential PET-MAD, 64 runs (174 atoms): 3,226 to 5,689 s each on 4 vCPUs (AMD EPYC, Intel Xeon).", "r²SCAN relaxation, 127 runs (174 atoms): 132 to 1,174 s each on 16 vCPUs (AMD EPYC, Intel Xeon).", "HSE06 single point, 4 runs (174 atoms): 539 to 1,012 s each on 16 vCPUs (AMD EPYC, Intel Xeon)."]}